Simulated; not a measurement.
{"property": "core-level binding energies and their shifts (XPS)", "surface": "Ru(0001), with a quarter layer of O in hcp hollows (2×2)", "species": "SiMe3(NHSiMe3) (hexamethyldisilazane), adsorbed whole. 2 of its H are each bonded to 1 Ru of the surface.", "structure_from": "r²SCAN+rVV10 in our DFT code relaxed it, after a search with a learned potential. It's the lowest structure found in which the adsorbate stays whole, and its reactions, which may lead lower, weren't searched for. In that functional it lies at -1.40 eV from the clean slab and the free adsorbate.", "series": ["Core levels after adsorption of trimethylsilyl compounds, Me3SiX, on Ru(0001), with a quarter layer of O in hcp hollows (2×2), changing the group X", "Core levels after adsorption of SiMe3(NHSiMe3) on metals with adsorbed O, changing the metal, with its usual cover of O", "Core levels after adsorption of SiMe3(NHSiMe3) on the metals, nitrides and oxides that meet in selective deposition, changing the surface", "Core levels after adsorption of SiMe3(NHSiMe3) on Ru(0001), changing how the surface is ended"], "slab": "The slab was cut from the bulk crystal, with 4 atomic layers. The lowest 2 are held at the bulk's places. Here its cell has 64 Ru, 4 O, 2 Si, 6 C, 19 H and N in all, on 1.01 nm², which makes 0.99 of the added species per nm².", "definition": "A binding energy is the energy that takes one electron out of that atom's core shell, with the other electrons relaxed and the nuclei held, as in the main line of an X-ray photoelectron spectrum (XPS). It counts from the Fermi level. For a shift from a gas, the clean face's work function is added. A shift is this line less the other, so that a positive one is a higher binding energy. Its initial-state part is the change in the depth of the shell's Kohn–Sham level without a hole, and its final-state part is the rest, which is negative where the hole is better screened. Satellites, multiplets and vibrations are left out.", "method": "Plane-wave PAW DFT in VASP 6.6.1, in r²SCAN, RPBE and PBEsol, all on that one structure, with a cutoff of 450 eV, real-space projectors, Gaussian smearing of 0.15 eV, a shifted 3×3 mesh, and the Coulomb kernel cut off across the vacuum. The PAW files are Ru, O, Si_GW, C, H and N_GW. Each energy is the difference of two self-consistent total energies, with and without the hole (ΔSCF). The hole is spherical and has no spin, and the rest of the core is frozen. The runs have no spin. The electron goes to the Fermi level. Our own classical correction, for a charge and its mirror image with the calculated dipole, takes out the repulsion of the hole's periodic images. Charges are Bader's, from critic2, and count the hole's own. They're only a rough guide to a shift, since a hole makes its atom's basin swell, and the border between two atoms of one element moves easily. So a species' gain of Bader electrons overstates what the hole draws from the slab, most of all where its atom is bonded to the surface. A bond here is a distance within about 0.4 Å of the sum of two covalent radii.", "scale": "The calculation gives only differences, so each functional is made to match one measured line of each element, which no shift depends on: Si 2p3/2 at 107.1 eV in SiH4 gas (our estimate from the 107.3 eV that Ozaki et al., 2016 give for Si 2p, which we take for the doublet's centre); N 1s at 405.52 eV in NH3 gas (as given by Jana and Herbert, 2023); C 1s at 290.84 eV in CH4 gas (as given by Wang and Chong, 2025); Ru 3d5/2 at 280 eV from the Fermi level in ruthenium (as given by the X-Ray Data Booklet).", "known_errors": "Our lab check was on faces of metals, clean and with atoms or small molecules. r²SCAN missed 19 measured shifts of the substrate's own top atoms by 0.07 eV on average, or 20% of their mean size (RPBE by 0.06 eV and PBEsol by 0.06 eV), and by 0.1 at most, and had the right sign in 15 of the 15 of 0.2 eV or more. It missed 34 binding energies by 0.20 eV on average, or 0.05% (RPBE by 0.26 eV and PBEsol by 0.27 eV), and by 0.7 at most. In a change of those from one species or surface to another it missed by 0.29 eV, or 23% of the changes' mean size. That met our own marks. It had no case like this one, with such a species on this sort of substrate, so these values' errors may be larger. On the molecules by which we chose the PAW files, r²SCAN's shifts differed on average from those of all-electron PySCF, whose whole core relaxes, by 0.18 eV for Si (7%; 6 molecules; 0.11 eV in the final-state part alone), 0.04 eV for N (1%; 8 molecules; 0.02 eV in the final-state part alone), 0.05 eV for C (1%; 10 molecules; 0.03 eV in the final-state part alone) and 0.34 eV for Ru (5%; 3 molecules; 0.07 eV in the final-state part alone). In tests on Al, Cu or Ru, a line moved by 0.02 eV on average and 0.07 at most with the holes twice as far apart, at the same coverage (6 holes, in PBEsol); by 0.01 eV on average and 0.02 at most with a finer k-mesh (6 holes, in PBEsol); by 0.04 eV on average and 0.14 at most with a cutoff of 600 eV and exact projectors (6 holes, in r²SCAN). At the top of a tall species the holes' distance moved one by 0.11 eV. No thicker slab of a metal was tested. No shift of a surface species from a free molecule was checked against measurements, and such a one also has the error of the face's vacuum level. The lines are for this coverage, and include the field of the species in the other cells. In three PBEsol tests outside metals, a quarter of the coverage moved a line by 0.14 to 0.37 eV, or 14 to 27% of the species' change to the vacuum level. A line also depends on its structure: bonds 0.02 Å shorter moved one molecule's Hf 4f by 0.22 eV.", "substrate": {"about": "Its own lines are of a hole in a supercell of 96 atoms of the bulk crystal, at the slab's calculated lattice. The scales' crystals have lattices of their own, so even a pure metal's line can differ a little from the one that sets its scale.", "binding_energy_eV": {"Ru 3d5/2": {"r²SCAN": 279.99, "RPBE": 280.0, "PBEsol": 279.99}}, "clean_face's_work_function_eV": {"r²SCAN": 5.21, "RPBE": 5.02, "PBEsol": 5.3}, "work_function_with_the_species_in_r²SCAN_eV": 4.28}, "lines": [{"line": "Si 2p3/2", "atom": "Si1", "which_is": "Si in SiMe3(NHSiMe3), bonded to N and 3 C", "atoms_like_it_with_itself": 2, "bond_lengths_ang": {"N": [1.73], "C": [1.86, 1.87, 1.89]}, "height_over_the_clean_face's_outermost_heavy_atom_ang": 2.9, "doubt": "With a hole in every cell the work function is under 2 eV, so the species probably draws too many electrons. In one such test, putting the holes twice as far apart cut those by 30%, and the line by 0.11 eV.", "binding_energy_eV": {"r²SCAN": 100.49, "RPBE": 100.52, "PBEsol": 100.43}, "shifts": [{"from": "free SiMe3(NHSiMe3)'s Si bonded to N and 3 C", "eV": {"r²SCAN": -0.19, "RPBE": -0.26, "PBEsol": -0.15}, "initial-state_part_in_r²SCAN_eV": 1.28, "final-state_part_in_r²SCAN_eV": -1.47}], "in_r²SCAN": {"bader_charge_without_and_with_the_hole_e": [2.87, 2.14], "species'_gain_of_bader_electrons_with_the_hole": 0.33, "correction_for_the_hole's_images_already_included_eV": -0.23}}, {"line": "N 1s", "atom": "N2", "which_is": "N in SiMe3(NHSiMe3), bonded to H and 2 Si", "atoms_like_it_with_itself": 1, "bond_lengths_ang": {"H": [1.02], "Si": [1.73, 1.73]}, "height_over_the_clean_face's_outermost_heavy_atom_ang": 2.5, "binding_energy_eV": {"r²SCAN": 397.51, "RPBE": 397.54, "PBEsol": 397.54}, "shifts": [{"from": "free SiMe3(NHSiMe3)'s N bonded to H and 2 Si", "eV": {"r²SCAN": -0.39, "RPBE": -0.46, "PBEsol": -0.35}, "initial-state_part_in_r²SCAN_eV": 1.2, "final-state_part_in_r²SCAN_eV": -1.59}], "in_r²SCAN": {"bader_charge_without_and_with_the_hole_e": [-1.96, -1.56], "species'_gain_of_bader_electrons_with_the_hole": 0.33, "correction_for_the_hole's_images_already_included_eV": -0.18}}, {"line": "C 1s", "atom": "C3", "which_is": "C in SiMe3(NHSiMe3), bonded to 3 H and Si", "atoms_like_it_with_itself": 4, "bond_lengths_ang": {"H": [1.09, 1.09, 1.09], "Si": [1.86]}, "height_over_the_clean_face's_outermost_heavy_atom_ang": 3.2, "doubt": "With a hole in every cell the work function is under 2 eV, so the species probably draws too many electrons. In one such test, putting the holes twice as far apart cut those by 30%, and the line by 0.11 eV.", "binding_energy_eV": {"r²SCAN": 284.09, "RPBE": 284.22, "PBEsol": 284.09}, "shifts": [{"from": "free SiMe3(NHSiMe3)'s C bonded to 3 H and Si", "eV": {"r²SCAN": -0.29, "RPBE": -0.31, "PBEsol": -0.25}, "initial-state_part_in_r²SCAN_eV": 0.97, "final-state_part_in_r²SCAN_eV": -1.26}], "in_r²SCAN": {"bader_charge_without_and_with_the_hole_e": [-0.69, -1.4], "species'_gain_of_bader_electrons_with_the_hole": 0.29, "range_of_the_like_atoms'_initial-state_shifts_from_this_one_eV": [-0.05, 0.2], "correction_for_the_hole's_images_already_included_eV": -0.27}}, {"line": "C 1s", "atom": "C4", "which_is": "C in SiMe3(NHSiMe3), bonded to 3 H and Si", "atoms_like_it_with_itself": 2, "bond_lengths_ang": {"H": [1.09, 1.09, 1.12], "Si": [1.89]}, "height_over_the_clean_face's_outermost_heavy_atom_ang": 1.5, "binding_energy_eV": {"r²SCAN": 283.52, "RPBE": 283.56, "PBEsol": 283.51}, "shifts": [{"from": "free SiMe3(NHSiMe3)'s C bonded to 3 H and Si", "eV": {"r²SCAN": -0.86, "RPBE": -0.97, "PBEsol": -0.82}, "initial-state_part_in_r²SCAN_eV": 1.6, "final-state_part_in_r²SCAN_eV": -2.46}], "in_r²SCAN": {"bader_charge_without_and_with_the_hole_e": [-0.72, -1.45], "species'_gain_of_bader_electrons_with_the_hole": 0.36, "correction_for_the_hole's_images_already_included_eV": -0.06}}, {"line": "Ru 3d5/2", "atom": "Ru5", "which_is": "surface Ru bonded to H and 9 Ru", "atoms_like_it_with_itself": 2, "bond_lengths_ang": {"H": [2.04], "Ru": "2.57 to 2.72"}, "height_over_the_clean_face's_outermost_heavy_atom_ang": -1.2, "binding_energy_eV": {"r²SCAN": 279.57, "RPBE": 279.6, "PBEsol": 279.63}, "shifts": [{"from": "the substrate's own line", "eV": {"r²SCAN": -0.42, "RPBE": -0.4, "PBEsol": -0.36}, "initial-state_part_in_r²SCAN_eV": -0.39, "final-state_part_in_r²SCAN_eV": -0.03}], "in_r²SCAN": {"bader_charge_without_and_with_the_hole_e": [0.04, -0.24], "correction_for_the_hole's_images_already_included_eV": 0.0}}], "agreement_of_the_functionals": {"shifts_whose_sign_they_agree_on": 5, "shifts_whose_sign_they_disagree_on": 0, "their_mean_span": "0.10 eV, or 23% of the shifts' mean size"}, "clean_face's_top_atoms'_binding_energies_in_r²SCAN_eV": ["Ru bonded to O and 9 Ru, 1.1 Å deep: 280.10", "Ru bonded to 9 Ru, 1.2 Å deep: 279.49", "Ru bonded to 12 Ru, 3.2 Å deep: 280.20"], "structure": {"about": "In Å, with z along the outward normal. The atoms with lines are numbered, and the rest of the species and the slab's nearest atoms follow.", "cell_ang": [[10.788, 0.0, 0.0], [-5.394, 9.343, 0.0], [0.0, 0.0, 23.0]], "atoms": ["Si1 0.00 0.00 0.00", "N2 1.49 0.76 -0.44", "C3 -1.37 1.24 0.22", "C4 2.13 3.50 -1.39", "Ru5 2.22 3.52 -4.12", "Si 2.26 2.24 0.01", "C 4.06 1.93 0.35", "H 4.54 1.46 -0.51", "H 4.60 2.86 0.55", "H 4.19 1.28 1.22", "H 2.70 2.98 -2.21", "H 2.61 4.46 -1.18", "H 1.08 3.66 -1.65", "C 1.40 2.99 1.49", "H 1.31 2.27 2.32", "H 0.40 3.35 1.25", "H 1.98 3.84 1.86", "C -0.45 -1.18 -1.40", "C 0.17 -1.04 1.55", "H -0.73 -0.48 -2.23", "H -1.32 -1.81 -1.18", "H 0.41 -1.82 -1.64", "H 0.93 -1.81 1.42", "H 0.47 -0.42 2.40", "H -0.77 -1.53 1.81", "H -2.34 0.73 0.19", "H -1.37 1.99 -0.57", "H -1.31 1.76 1.18", "H 2.07 0.18 -1.05", "Ru -0.48 -1.15 -4.12", "O 2.22 -2.71 -2.93", "O 4.92 1.96 -2.93", "O -0.48 1.96 -2.94", "Ru 3.59 4.31 -6.15", "Ru 2.22 1.93 -6.15", "Ru 0.85 4.31 -6.16", "Ru 0.96 1.13 -4.07", "Ru 3.65 5.81 -4.07", "Ru -0.49 3.61 -4.08", "Ru 0.79 5.82 -4.07", "Ru 4.93 3.61 -4.07", "O 2.23 6.63 -2.93", "Ru 3.50 1.12 -4.08", "Ru -1.91 1.15 -4.08", "Ru 6.20 5.80 -4.07", "Ru 2.23 -1.07 -4.08", "Ru -3.19 -1.07 -4.07"]}, "run_times": ["the ground state of a slab in VASP, in PBEsol and then RPBE and then r²SCAN (96 atoms): 1,343 s on 16 vCPUs (Intel Xeon).", "a core hole of a slab in VASP, in PBEsol and then RPBE and then r²SCAN, 5 runs (96 atoms): 1,568 to 2,125 s each on 16 vCPUs (AMD EPYC, Intel Xeon)."]}